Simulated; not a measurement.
{"what": "the Al 2p and O 1s XPS lines at a defect", "defect": "Al in place of Hf", "place": "2.9 Å from the electrode's outer plane at interface 1", "stack": "amorphous HfO₂ between Ti₃AlC(001) electrodes", "series": ["XPS lines: Impurities in place of the oxide's cation at interface 1, in a stack of amorphous HfO₂ between Ti₃AlC(001) electrodes, by the element", "XPS lines: Al in place of the oxide's cation at the interface, for amorphous HfO₂ between electrodes, by the electrode"], "model": "The clean cell has 285 atoms and an area of 139 Å², with sides of 11.8 and 11.8 Å. It repeats the electrode and the oxide with no vacuum, so it's a shorted capacitor with two interfaces, whose outer planes of metal are 18.5 Å apart. The electrode is 5 atomic planes of cubic antiperovskite Ti₃AlC(001), ending in its planes of Ti and Al, as a stand-in for TiAlC. It has r²SCAN's lattice. The oxide has its exact formula, with no further oxygen for the electrode. So thin a glass lies partly in layers along the electrodes. The learned potential PET-MAD melted the oxide and cooled it over 19 ps to its bulk's density, with springs that kept the electrode whole and the layers from mixing. r²SCAN took the lowest of 3 such stacks, tried 14 local disturbances on it (none of the last round lowered it by over 0.06 eV), and relaxed its atoms and period. It is one model, and a real interface has many structures. A barrier comes from a straight line through the oxide's inner potentials, extended towards the metal, though in a glass they can bend. ", "method": "XPS binding energies by ΔSCF in VASP 6.6.1, with plane waves to 420 eV and PAW potentials, in the meta-GGA r²SCAN, the meta-GGA LAK and the GGA PBEsol, each self-consistent. A binding energy is the total energy with one core electron taken from one atom, less the ground state's, with the atoms held. The valence electrons relax about the hole. The hole is spherical and has no spin, and the other core electrons are frozen, so there are no multiplets, spin–orbit splittings, satellites or widths. The structures were relaxed beforehand in our DFT code's r²SCAN. The runs have the one k-point (¼, ¼, 0), 0.2 eV of Gaussian smearing and no spin. The electron goes to the Fermi level, so the cell stays neutral. The hole's periodic images are removed by this study's own model of a Gaussian charge between grounded plates, with the oxide's calculated optical permittivity. The metal's electrons screen the hole, partly on its own atom, whose gain is counted in the bands within about 1 eV of the Fermi level. Holes are made only in the metal and within about 5.5 Å of it, since in so small a cell a further one and its images can pull the oxide's conduction band down to the Fermi level. The defect has the lowest form that a search found near its site, from starts that were built by rule or proposed by learned potentials. It's named as it was built, and its bonds show what it became. Only a few of the added and near atoms have a hole. Most near ones were picked for a bond to an added atom or for the largest change of their potential in our DFT code, so they aren't typical. The Fermi level sets its charge. Its own images are removed by that model too, with the static permittivity and a charge that is fitted to the far atoms' levels. The PAW files are Al_GW, C, Hf_sv_GW, O and Ti_sv. Where mixing didn't settle, a run went on by direct minimisation, and any error from FEXCP is that first try's.", "known_errors": "Against measurements, this study's HSE06 values (r²SCAN's at metals) were off on average by 0.32 eV (28.4%) in 55 shifts of atoms at interfaces or defects (with the right sign in 50 of the 51 of 0.3 eV or more), 0.33 eV (12.1%) in 16 shifts between layers (with the right sign in 16 of the 16 of 0.3 eV or more) and 0.42 eV (42% of a typical shift of 1 eV) in 38 lines counted from another element's or from a metal's Fermi level. Our marks are 25% with nine right signs in ten for each of the first two groups, and 0.5 eV for the third. By those, the first misses. Without GeO₂'s values, whose miss led us to change Ge's PAW file, the first group was 0.29 eV (26.6%) off, and the first misses. 49 more measured values have no calculated one. A measured peak's assignment to a bonding is itself often inferred, and some were measured on another shell, as Ga's and Ge's 3d. Of the shifts in the first two groups, O's 12 were 0.50 eV (32.1%) off. As a test of the frozen core, HSE06's shifts between gas molecules were set against all-electron ΔSCF in PySCF: Al 2p was, on average over 2 shifts, 0.15 eV (12%) off; O 1s was, on average over 15 shifts, 0.02 eV (1%) off. The oxide's binding energies include this model's interface dipole, and are probably too high: against 18 measurements, such stacks' barriers for electrons in our DFT code's HSE06 were 0.8 eV off on average (25%) with oxidised interfaces and 1.3 eV (42%) with stoichiometric ones, mostly too low. In r²SCAN, in two stacks on Ru, a 4 × 4 mesh of k-points lowered the metal's line by 0.12 to 0.13 eV, which can be most of a metal atom's shift, and six of the oxide's by up to 0.06 eV (6% of a shift of 1 eV). In four stacks, twice the area moved eight of the oxide's lines by −0.07 to +0.12 eV. It raised most those whose hole draws part of an electron into the oxide, as happens where the barrier is low. ", "notes": ["With the defect, 6 bonds beyond the defect's own atoms have formed or broken, so the changes include a rearrangement of the stack.", "No value is given where the hole and its periodic images pull an empty level of the oxide down to the Fermi level, and so draw electrons from the metal, which sudden photoemission need not do. That is so in r²SCAN, LAK and PBEsol for O117 with the defect.", "With spin, our DFT code's r²SCAN gives some of the clean stack's atoms moments of up to 0.6 μB, which these runs lack."], "conventions": "A shift is positive where the binding energy is higher, and counts from a layer's mean line in the clean stack: Al 2p from that of the electrode and O 1s from that of the amorphous HfO₂. A mean line is that of the layer's regular inner atoms, with their mean initial state and the mean screening of up to three of them. In the oxide they are those 3 to 5.5 Å from the metal, which screens them more than it would a thick film, and so unevenly that this zero is uncertain by a few tenths of an eV. A shift's initial-state part is that of the core's Kohn–Sham level in the ground state, and its final-state part is the rest, which comes from how the hole is screened. Each binding energy is calculated as a difference from the same line in a gas, and put on an absolute scale by the measured Al 2p at 79.33 eV in Al(C₅H₇O₂)₃ (as given in Schaaf, Lawrence Berkeley Laboratory preprint LBL-4176, 1975, on an old scale that is probably about 0.2 eV low) and O 1s at 539.9 eV in H₂O (as given in Huang, J. Chem. Theory Comput., 20, 7990, 2024). A shift uses no measured value. Bader charges are our DFT code's, in r²SCAN, without the hole. Atoms keep their numbers in the clean stack. A depth counts from the plane that divides two layers, which an interface's own atoms can lie on either side of. Added atoms follow the last. A change is an atom's binding energy with the defect, less its own in the clean stack. Places in Å count from the defect's centre, with z across the layers.", "mean_lines_of_the_clean_stack": [{"line": "Al 2p", "layer": "electrode", "inner_atoms": 8, "of_which_a_hole_counts_in_the_mean": 1, "shift_eV": "the zero", "Al 2p binding energy from the Fermi level, eV": {"r²SCAN": 72.15, "LAK": 72.19, "PBEsol": 72.46}, "standard_deviation_of_their_initial_state_shifts_in_PBEsol_eV": 0.05}, {"line": "O 1s", "layer": "amorphous HfO₂", "inner_atoms": 40, "of_which_a_hole_counts_in_the_mean": 3, "shift_eV": "the zero", "O 1s binding energy from the Fermi level, eV": {"r²SCAN": 531.42, "LAK": 531.39, "PBEsol": 531.46}, "standard_deviation_of_their_initial_state_shifts_in_PBEsol_eV": 0.31, "part of the line that is screening by the other layers, in the continuum model, eV": -0.3}], "the_same_atoms_in_the_clean_stack": [{"atom": "O117", "place": "4.3 Å into the amorphous HfO₂ from the electrode's outer plane at interface 1", "bonds_angstrom": {"Hf239": 1.981, "Hf108": 2.069, "Hf170": 2.266}, "bond_angles_degrees": [104, 110, 136], "bader_charge": -1.33, "O 1s shift, eV": {"r²SCAN": -0.33, "LAK": -0.32, "PBEsol": -0.32}, "parts_of_PBEsol's_shift_eV": {"initial_state": -0.33, "final_state": 0.01}, "O 1s binding energy from the Fermi level, eV": {"r²SCAN": 531.09, "LAK": 531.07, "PBEsol": 531.14}, "its_gain_of_electrons_with_the_hole_in_r²SCAN": 0.0}, {"atom": "Al87", "place": "in the electrode's outer plane at interface 1", "bonds_angstrom": {"Ti59": 2.727, "Ti68": 2.735, "Hf142": 2.763, "Ti69": 2.827, "Ti81": 2.848, "Ti67": 2.859, "Ti88": 2.885, "Ti82": 2.888, "Hf170": 3.017}, "bader_charge": -1.34, "Al 2p shift, eV": {"r²SCAN": -0.52, "LAK": -0.55, "PBEsol": -0.47}, "parts_of_PBEsol's_shift_eV": {"initial_state": -0.42, "final_state": -0.05}, "Al 2p binding energy from the Fermi level, eV": {"r²SCAN": 71.63, "LAK": 71.64, "PBEsol": 71.99}}], "with_the_defect": [{"place": "2.9 Å into the amorphous HfO₂ from the electrode's outer plane at interface 1", "new_bonds_angstrom": {"Al87–O269": 1.9, "Hf116–O159": 2.14, "O117–Al286": 1.79, "O179–Al286": 1.81, "O201–Al286": 1.77, "O269–Al286": 1.74}, "broken_bonds_angstrom": {"Hf108–O269": 3.51, "O159–Hf228": 3.38, "O223–Hf252": 3.1, "Hf264–O269": 4.25}, "atoms_with_a_hole": [{"atom": "Al286", "which": "added", "place": "2.9 Å into the amorphous HfO₂ from the electrode's outer plane at interface 1", "bonds_angstrom": {"O269": 1.74, "O201": 1.769, "O117": 1.789, "O179": 1.81}, "bader_charge": 2.58, "Al 2p shift, eV": {"r²SCAN": 3.47, "LAK": 3.45, "PBEsol": 3.06}, "parts_of_PBEsol's_shift_eV": {"initial_state": 1.72, "final_state": 1.34}, "Al 2p binding energy from the Fermi level, eV": {"r²SCAN": 75.62, "LAK": 75.64, "PBEsol": 75.52}, "its_gain_of_electrons_with_the_hole_in_r²SCAN": 0.03}, {"atom": "O117", "which": "bonded to the added Al", "place": "4.4 Å into the amorphous HfO₂ from the electrode's outer plane at interface 1", "bonds_angstrom": {"Al286": 1.789, "Hf108": 2.03, "Hf239": 2.108}, "bond_angles_degrees": [105, 121, 134], "bader_charge": -1.49}, {"atom": "Al87", "which": "3.2 Å from the defect's centre", "place": "in the electrode's outer plane at interface 1", "bonds_angstrom": {"O269": 1.898, "Ti68": 2.612, "Ti59": 2.761, "Ti69": 2.788, "Ti67": 2.822, "Ti81": 2.904, "Ti88": 2.912, "Ti82": 3.112}, "bader_charge": -0.48, "Al 2p shift, eV": {"r²SCAN": 0.37, "LAK": 0.34, "PBEsol": 0.33}, "parts_of_PBEsol's_shift_eV": {"initial_state": 0.26, "final_state": 0.07}, "Al 2p binding energy from the Fermi level, eV": {"r²SCAN": 72.52, "LAK": 72.53, "PBEsol": 72.78}, "change_eV": {"r²SCAN": 0.89, "LAK": 0.89, "PBEsol": 0.79}, "parts_of_PBEsol's_change_eV": {"initial_state": 0.68, "final_state": 0.11}}], "near_atoms_angstrom": {"Al286": [0.0, 0.0, 0.0], "O269": [1.33, -0.34, -1.07], "O201": [-0.67, 1.36, 0.92], "O117": [0.1, -1.01, 1.48], "O179": [-1.51, -0.64, -0.78], "Hf239": [-0.95, 0.07, 2.94], "Hf137": [-2.99, 0.82, 0.02], "O145": [1.22, 2.73, -0.94], "O270": [-2.58, -0.13, 1.82], "Al87": [1.21, -0.38, -2.96], "Hf108": [1.16, -2.74, 1.49], "Ti88": [-1.67, -0.75, -2.89], "O237": [-2.15, 2.43, -1.11], "O223": [2.83, -1.8, 0.76], "Hf111": [0.23, 2.95, 1.88], "Hf113": [-2.37, -2.6, -0.27], "O245": [0.7, 1.33, 3.19]}, "PBEsol's initial-state changes of the near atoms' lines, with no hole, eV": {"O269 1s": -0.12, "O201 1s": 0.07, "O117 1s": 0.56, "O179 1s": 0.15, "Hf239 4f": 0.41, "Hf137 4f": 0.18, "O145 1s": -0.47, "O270 1s": 0.12, "Al87 2p": 0.68, "Hf108 4f": 0.18, "Ti88 2p": -0.1, "O237 1s": 0.1, "O223 1s": 0.09, "Hf111 4f": 0.41, "Hf113 4f": 0.2, "O245 1s": 0.13}}], "median minutes for one hole on 32 CPUs, with each functional starting from the last one's orbitals": {"PBEsol": 16.1, "r²SCAN": 12.2, "LAK": 12.1}, "run_times": ["single points of the ground state in VASP, in PBEsol, then r²SCAN, then LAK, 2 runs (285 atoms): 2,781 to 4,732 s each on 32 vCPUs (AMD EPYC, Intel Xeon).", "single points with a core hole in VASP, in PBEsol, then r²SCAN, then LAK, 8 runs (285 atoms): 1,966 to 3,762 s each on 32 vCPUs (AMD EPYC, Intel Xeon)."]}